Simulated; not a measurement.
{"formula": "Mn5Si3O12", "space_group": "Ia-3d", "property": "relaxed structure and ground state", "method": {"name": "vdW-DF-cx", "program": "VASP 6.6.1", "in_general": "The crystal is relaxed with density functional theory in VASP, a plane-wave PAW code, using vdW-DF-cx, a nonlocal van der Waals functional, with spin. DFT starts from a learned potential's guess (PET-MAD or PET-OMat) where that lies near the starting structure, and from the starting structure too where the guess goes far. A few collinear magnetic orders are tried wherever a moment survives, and the relaxation keeps the starting symmetry unless such an order lowers it. All this is at 0 K, for perfectly ordered crystals, without zero-point energy, spin–orbit coupling or a Hubbard U. VASP gives the energies, forces and stresses, and our own optimiser moves the atoms and the cell, with the stress corrected for the finite cutoff.", "caveats": ["This functional's exchange is a GGA's, which makes a magnetic insulator's gap far too narrow, or closes it. In our test rev-vdW-DF2 gave NiCl₂ 1.0 eV, where HSE06 gave 4.2.", "The ground state's runs didn't search the filling of the open d or f shell, so a state of lower energy, perhaps with a gap, may have been missed."]}, "notes": ["This functional's exchange is a GGA's, which makes a magnetic insulator's gap far too narrow, or closes it. In our test rev-vdW-DF2 gave NiCl₂ 1.0 eV, where HSE06 gave 4.2."], "structure": {"cell": {"a": 11.786}, "sites": [["Mn", "16a", 0, 0, 0], ["Mn", "24c", 0.125, 0, 0.25], ["Si", "24d", 0.375, 0, 0.25], ["O", "96h", 0.035, 0.0538, 0.6565]], "relaxed_in": "vdW-DF-cx", "starting_structure": "a measured one from the Crystallography Open Database", "before_relaxation": {"space_group": "Ia-3d", "cell": {"a": 11.801}, "sites": [["Mn", "16a", 0, 0, 0], ["Mn", "24c", 0.125, 0, 0.25], ["Si", "24d", 0.375, 0, 0.25], ["O", "96h", 0.0362, 0.0516, 0.6569]]}}, "values": {"volume_Å3_per_atom": 10.23, "density_g_per_cm3": 4.47, "formation_energy_eV_per_atom": -2.089, "band_gap_eV": 0.0, "magnetic_order": "ferrimagnetic", "net_spin_moment_μB_per_formula_unit": 3.0, "largest_atomic_spin_moment_μB": 4.25}, "measured": ["Measured at 298 K: a = 11.801 Å (Arlt et al., Physics and Chemistry of Minerals, 1998; COD 9006585). That crystal was made under high pressure. The relaxed volume is 0.4% smaller. In the measured cell, the relaxed fractional coordinates put every atom within 0.03 Å of its measured place."], "notes_on_the_results": {"notes": ["Relaxed Mn₅Si₃O₁₂: space group Ia-3d, 80 atoms in the primitive cell, 10.23 Å³ per atom, 4.47 g/cm³", "Neighbours: Mn1 has 6 O at 1.99 Å [MnO₆ octahedron]. Mn2 has 8 O (4 at 2.27 and 4 at 2.38 Å). Si has 4 O at 1.66 Å [SiO₄ tetrahedron, angles 100 to 114°]. O has 1 Si at 1.66 Å and 3 Mn (1 at 1.99, 1 at 2.27 and 1 at 2.38 Å). The shortest Mn–Si distance is 2.95 Å, Mn–Mn 3.29 Å and Si–Si 3.61 Å.", "Formation energy: −2.089 eV per atom, from antiferromagnetic fcc Mn (space group Fm-3m, not its usual form), Si (space group Fd-3m) and O₂ molecules.", "Magnetism: undecided, since a doubled cell would be over our limit of 80 atoms, and so no order that alternates from cell to cell was tried. The results here are for the lowest order that was found without doubling the cell, which is ferrimagnetic, with a net moment of 3.00 μB per formula unit (μ₀M = 0.171 T). There too, the lowest states are too close to rank with confidence. Spins are opposed in 2/3 of the Mn1–Mn2 pairs at 3.29 Å and in 2/3 of the Mn2–Mn2 pairs at 3.61 Å. The moments within atomic spheres, whose radii are about 0.4 of each atom's shortest bond and so grow with it, are Mn1 3.29; Mn2 4.25 and −4.25 μB.", "This is the lowest state found from 14 collinear starts. On the structure relaxed from parallel spins, rougher runs with fewer k-points give the states these energies in meV per Mn, by the share of pairs that are opposed: this order (2/3 of Mn1–Mn2 at 3.30 Å and 2/3 of Mn2–Mn2 at 3.61 Å), −14.6; 1/3 of Mn1–Mn2 at 3.30 Å and 2/3 of Mn2–Mn2 at 3.61 Å, −11.1; all of Mn1–Mn2 at 3.30 Å and none of Mn2–Mn2 at 3.61 Å, −10.1; parallel, 0. With each relaxed and with the full k-points, this state lies 14.5 meV per Mn below parallel spins. The list leaves out further states, from +19.1 up.", "Band gap (vdW-DF-cx): none, or under 0.05 eV. Its Fermi level lies about 0.3 eV above a gap of about 0.6 eV, with 8 electrons between them for every 80 atoms, and about 0.3 eV below a gap of about 0.6 eV, with 8 holes between them for every 80 atoms. The density of states at the Fermi level, averaged over about 0.1 eV, is 0.38 per eV per atom. Its spin polarisation is 100%, in favour of the majority spin. It is a half-metal: the minority spin has a gap of 1.68 eV, with the Fermi level 0.82 eV above the gap's lower edge."]}, "run_times": {"this_calculation": ["The learned potential PET-OMat, first guess at the structure, which DFT may not use (80 atoms): 8 s on 4 vCPUs (Intel Xeon).", "VASP, vdW-DF-cx single point, 18 runs (80 atoms, spin-polarised): from 8.6 min (2×2×2 k-mesh, light settings) to 80 min (3×3×3 k-mesh, light settings) on 32 vCPUs, summing to 8.7 h.", "The learned potential PET-OMat, finite-difference Hessian to precondition DFT's relaxation, 4 runs (80 atoms): 10 to 29 s each on 4 vCPUs, summing to 80 s.", "VASP, vdW-DF-cx relaxation, 3 runs (80 atoms, 3×3×3 k-mesh, spin-polarised): from 44 min (4 steps) to 4.9 h (10 steps) on 32 vCPUs, summing to 7.0 h.", "VASP, vdW-DF-cx relaxation, unfinished (80 atoms, 4×4×4 k-mesh, spin-polarised): 10 h on 32 vCPUs (AMD EPYC).", "VASP, vdW-DF-cx single point with band energies, unfinished (80 atoms, 4×4×4 k-mesh, spin-polarised): 2.8 h on 32 vCPUs (AMD EPYC).", "VASP, check of an input that wasn't run, unfinished: 2 s on 32 vCPUs (AMD EPYC).", "VASP, vdW-DF-cx single point with band energies (80 atoms, 4×4×4 k-mesh, bands at 49 k-points, spin-polarised): 3.2 h on 32 vCPUs (AMD EPYC).", "Together these used 1014 vCPU-hours."]}}